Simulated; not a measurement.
{"formula": "Mg6PdCu2", "space_group": "Immm", "property": "optical response and colour of a metal", "method": {"name": "r²SCAN", "program": "dft", "known_error": "In our tests on 21 metals, its reflectance near 633 nm missed the measured one by 4 percentage points in the median, but by 19 to 28 in copper, TiN and AuAl₂, and in an earlier test by 38 in VN."}, "notes": ["The spectrum is that of independent particles, without local fields or spin–orbit coupling. The free electrons' damping isn't calculated, but taken as 0.1 eV. The transitions between bands are smeared by 0.1 eV, and their lifetimes, which would smooth peaks and dips, are left out.", "A reflectance is a flat surface's at normal incidence, and the colour is that of its mirror reflection in daylight. They and ε are means over polarisations. The film is free-standing and has that mean ε, and the sunlight is AM1.5G. The sphere is far smaller than the wavelength, and a value for a range is a mean over photon energy.", "r²SCAN puts the filled d bands of Cu too high, so any transitions from them begin too low, in a true metal by some tenths of an eV.", "The lowest plasmon is taken as the first energy at which ε₁ rises through zero with an ε₂ under 2, or under 5 if that zero is sharp. The strongest peak of energy loss can lie far higher. Over 8 eV ε₁ often grazes zero, so the plasmon can be many eV wide, and another zero could have counted. Its energy hasn't been tested against measurement."], "structure": {"cell": {"a": 8.246, "b": 8.599, "c": 9.11}, "sites": [["Mg", "8l", 0, 0.2871, 0.3313], ["Mg", "8m", 0.1917, 0, 0.2487], ["Mg", "8n", 0.1827, 0.2783, 0], ["Pd", "2a", 0, 0, 0], ["Pd", "2c", 0.5, 0.5, 0], ["Cu", "4e", 0.3469, 0, 0], ["Cu", "4j", 0.5, 0, 0.3693]], "relaxed_in": "r²SCAN", "starting_structure": "a calculated one from the Alexandria database"}, "values": {"unscreened_plasma_energy_of_free_electrons_eV": 5.22, "least_unscreened_plasma_energy_over_polarisations_eV": 4.9, "polarisation_of_plasmon_and_onset": "none, as they are those of the mean ε", "lowest_plasmon_eV": 10.83, "interband_onset_eV": null, "reflectance_percent": {"450 nm": 76, "550 nm": 80, "633 nm": 82, "650 nm": 82}, "permittivity_at_633_nm": {"ε1": -22, "ε2": 13}, "interband_ε2": {"0.5 eV": 119, "0.75 eV": 94, "1 eV": 51, "1.25 eV": 29, "1.5 eV": 23, "2 eV": 12, "3 eV": 5.6, "5 eV": 2.6}, "plasmonic_quality_−ε1/ε2_at_633_nm": 1.7, "colour_CIELAB": {"L*": 92, "a*": 0, "b*": 3, "C*": 3}, "sunlight_absorbed_by_an_opaque_piece_percent": 19, "daylight_through_a_10_nm_film_percent": 28, "width_of_hyperbolic_range_eV": 0.0, "absorption_of_a_small_sphere_in_water_um2_per_um3": {"400 to 700 nm": 15, "700 to 1350 nm": 2.3}, "mean_interband_ε2_from_800_to_2500_nm": 59}, "ground_state": {"method": "r²SCAN", "program": "dft", "energy_above_hull_meV_per_atom": 42, "magnetic_order": "none"}, "notes_on_the_results": {"notes": ["The free electrons' plasma energy is 5.22 eV (4.9 along a, 5.3 along b and 5.4 along c). With the transitions between bands, the lowest plasmon lies at 10.83 eV, where the mean ε₁ rises through zero and ε₂, with the free electrons' part, is 0.72.", "The mean ε₂ of the transitions between bands is already over 1 at 0.3 eV, the lowest energy that is looked at, so no onset is given. A clear window, in which it stays under 1 just above the plasmon, is looked for only where the plasmon lies under 5 eV.", "At 633 nm, by axis, ε is −20 + 18i along a, −21 + 11i along b and −25 + 9.9i along c. Depending on the polarisation, it reflects 76% along a, 83% along b and 87% along c, a contrast of 11 points.", "The absorption of a small sphere of it in water has no strong, clear peak between 0.5 and 5 eV, but rises to 202 μm² per μm³ by 5 eV. The sphere's plasmon needs ε₁ near −3.5 and a small ε₂."]}, "run_times": {"this_property": ["r²SCAN single point with independent-particle optics (18 atoms, 192 k-points, 48-point k-mesh for the optics, 223 bands, k·p interpolation between the k-points): 2.4 min on 16 vCPUs (Intel Xeon)."]}}